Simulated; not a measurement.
{"material": "amorphous Si₆₉Y₃₁ oxynitride with 20% N", "nominal_atomic_percent": {"N": 12.53, "O": 50.12, "Si": 25.77, "Y": 11.58}, "how_its_cells_were_made": "The learned potential PET-MAD-S 1.6 cooled 6 melts of about 100 atoms (starting temperature 3600 to 4200 K) at 80 to 92 K/ps, with its pressure corrected to DFT's, to 45% of their starting temperature, and then to 300 K in a few ps. VASP, in r²SCAN+rVV10 without spin, then relaxed each glass's atoms and volume at 0 K. Springs kept the hot anions from pairing. So fast a quench leaves more disorder than a real glass has, and the composition may really crystallise or unmix.", "cell": "Number 1 of 6. One cell's values scatter about the glass's.", "atoms_in_the_cell": {"N": 12, "O": 50, "Si": 25, "Y": 12}, "structure": {"method": "A learned potential's quench, last relaxed in r²SCAN+rVV10 by our DFT code.", "cubic_cell_side_angstrom": 10.98, "positions_angstrom": {"N": [[4.97, 5.34, 5.2], [1.13, 7.74, 7.58], [4.7, 0.56, 7.14], [6.4, 9.63, 7.93], [7.73, 3.66, 10.08], [10.47, 3.1, 7.34], [8.28, 5.35, 1.27], [5.77, 9.88, 2.79], [6.69, 0.83, 4.65], [4.93, 5.84, 0.35], [4.91, 10.8, 9.91], [6.8, 1.56, 8.65]], "O": [[5.31, 3.76, 3.02], [6.98, 3.52, 5.11], [3.31, 6.16, 3.16], [2.8, 10.62, 0.53], [1.43, 4.43, 10.34], [2.32, 1.69, 6.32], [9.95, 5.33, 10.06], [7.35, 6.6, 5.86], [3.04, 9.12, 2.91], [1.22, 6.97, 10.24], [0.43, 5.8, 1.35], [8.07, 10.85, 2.43], [8.25, 9.4, 10.06], [6.36, 4.8, 7.53], [3.91, 3.5, 9.33], [2.48, 10.12, 7.1], [8.63, 2.51, 3.26], [2.45, 1.33, 8.79], [9.66, 7.73, 5.64], [9.85, 3.3, 0.83], [9.5, 7.74, 0.53], [4.69, 2.48, 5.29], [2.72, 6.92, 5.66], [10.61, 0.25, 6.84], [4.73, 8.66, 0.38], [10.93, 9.08, 9.56], [8.03, 0.99, 0.04], [5.83, 2.2, 0.3], [1.5, 10.72, 4.56], [0.82, 1.28, 2.0], [7.96, 9.31, 4.49], [8.44, 7.76, 8.02], [4.35, 10.54, 4.88], [10.02, 4.65, 4.91], [5.14, 7.02, 7.3], [9.36, 5.51, 7.21], [8.72, 1.89, 5.92], [2.79, 8.85, 9.51], [10.62, 9.14, 3.8], [2.99, 2.87, 1.31], [2.89, 5.63, 8.05], [8.88, 7.22, 3.06], [1.2, 3.85, 2.79], [4.7, 8.04, 4.61], [2.63, 1.89, 3.73], [10.32, 10.2, 0.83], [6.95, 7.76, 1.24], [6.42, 7.49, 9.72], [1.01, 5.11, 6.63], [0.19, 1.98, 4.92]], "Si": [[1.28, 8.2, 9.18], [8.96, 4.39, 10.97], [5.4, 3.78, 4.6], [7.1, 10.43, 3.65], [10.47, 4.55, 6.42], [7.8, 2.18, 4.6], [0.42, 5.64, 10.72], [1.67, 1.29, 4.87], [8.41, 7.01, 1.49], [1.95, 6.42, 7.01], [5.15, 0.92, 5.46], [10.32, 1.74, 6.33], [9.79, 9.15, 10.72], [1.87, 2.44, 2.41], [7.11, 2.07, 10.22], [7.33, 8.61, 8.86], [9.25, 8.38, 4.14], [4.42, 9.4, 3.62], [5.98, 5.95, 6.44], [2.96, 0.65, 7.43], [5.83, 0.18, 8.45], [3.73, 9.73, 10.54], [3.9, 6.55, 4.56], [8.71, 6.91, 6.69], [5.68, 7.33, 0.24]], "Y": [[1.91, 3.57, 8.39], [1.25, 10.07, 2.33], [6.23, 4.21, 1.2], [4.45, 9.03, 6.79], [3.74, 1.73, 10.59], [6.61, 10.31, 0.76], [7.95, 3.32, 7.72], [10.11, 4.53, 2.81], [0.52, 9.46, 6.08], [4.8, 5.39, 9.04], [9.56, 1.24, 1.56], [2.64, 5.12, 1.47]]}}, "density": {"method": "The volume that VASP's r²SCAN+rVV10 gave after the learned potential's quench.", "known_error": "It was 4% from the measured density (root mean square) in 45 oxide glasses and dense films.", "g_per_cm3": 3.43}, "thermal_conductivity": {"method": "Calculated by the harmonic theory of Allen and Feldman, in r²SCAN+rVV10 without spin, by our plane-wave PAW DFT code. That relaxed the cell's atoms again at its volume, to 0.003 eV/Å, and found its force constants by perturbation theory, at 500 eV and Γ. They were interpolated to 4×4×4 wavevectors, with the long-ranged forces of the Born charges. A mode's diffusivity sums its couplings to the others by the heat flux, and we gave that sum's delta function a Gaussian's standard deviation of 1.4 meV, which is four spacings of the lower half of the modes. The modes have Bose–Einstein statistics, and the structure is frozen at every temperature. Anharmonicity, the long free paths of sound waves, any electrons' heat and a film's interfaces are left out.", "known_error": "It usually reads low, and it failed its check on films. For about 55 bulk oxide glasses at room temperature, it gave a median 0.8 of the measured value, and 0.65 to 1.1 for eight in ten. About a quarter of those were measured as diffusivities, which we multiplied by our own heat capacities. For 19 oxide and nitride films the median was 0.8 too, but that range was 0.5 to 1.6, and it predicted the changes between one laboratory's films no better than assuming none. In–Zn and In–Ga–Zn oxides read 0.45 to 0.75, and no oxide of Hf or Zr could be checked. Other temperatures are nearly unchecked, and the cold values can be much lower still, as Si₃N₄'s was at 100 K.", "at_300_k_w_per_m_k": 0.795, "along_x_y_and_z_at_300_k_w_per_m_k": [0.843, 0.852, 0.69], "by_temperature_w_per_m_k": {"100 K": 0.381, "150 K": 0.539, "200 K": 0.652, "250 K": 0.733, "300 K": 0.795, "400 K": 0.879, "500 K": 0.932, "600 K": 0.967}}, "dielectric_response": {"method": "Perturbation theory in r²SCAN+rVV10 by our DFT code, on a shifted 2×2×2 mesh, with the ions' part from the harmonic modes at Γ. One soft mode can dominate that part in a cell.", "known_error": "These weren't themselves checked against measurements. In 356 oxide cells both constants were a median 2% above those of a method in VASP, whose static constant erred by about 25% against measured oxides. That one was 1.6 to 1.8 times too high for five of nine films with much La or Zr, and only 0.4 to 0.6 of the four highest measured constants, those of Nb₂O₅, SrTa₂O₆, LaLuO₃ and a bismuth borate.", "electronic_dielectric_constant": 3.06, "static_dielectric_constant": 8.61, "mean_born_charges_e": {"N": -2.27, "O": -1.93, "Si": 3.23, "Y": 3.59}}, "run_times": ["r²SCAN+rVV10 relaxation, perturbation theory with a field and Allen–Feldman sums in our DFT code (99 atoms): 412 s on 16 vCPUs (AMD EPYC)."]}